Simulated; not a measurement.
{"formula": "La4Ag", "space_group": "I4/m", "property": "plasma frequency and Fermi velocity", "method": {"name": "r²SCAN", "program": "The DFT code and BoltzTraP2 26.3.1", "known_error": "In our tests on 28 metals, its plasma frequencies missed the measured ones by 13% in the median and were mostly too high, most of all in the magnets Fe and FeSn, at 1.7 and 2.6 times the measured."}, "notes": ["BoltzTraP2 interpolated the bands from 1037 irreducible k-points. The sums over the Fermi surface are at 300 K, without spin–orbit coupling. The plasma frequency is Drude's, unscreened. All electrons are taken to have one mean free path λ, which isn't calculated. Correlations that make electrons heavier are left out.", "These are the figures of the magnetic order that is given, and can change much with that order."], "caution": "The crystal's structure or ground state is in some doubt; see the notes after the results.", "structure": {"cell": {"a": 9.399, "c": 3.871}, "sites": [["La", "8h", 0.2314, 0.4225, 0], ["Ag", "2a", 0, 0, 0]], "relaxed_in": "r²SCAN", "starting_structure": "a calculated one from the Alexandria database"}, "values": {"plasma_frequency_eV": 2.96, "rms_fermi_velocity_1e5_m_per_s": 3.17, "resistivity_times_mean_free_path_1e-16_ohm_m2": 19.4, "lowest_plasma_frequency_eV": 2.89, "highest_plasma_frequency_eV": 3.09, "resistivity_times_mean_free_path_along_best_axis_1e-16_ohm_m2": 17.2, "resistivity_times_mean_free_path_along_worst_axis_1e-16_ohm_m2": 20.8}, "ground_state": {"method": "r²SCAN", "program": "dft", "energy_above_hull_meV_per_atom": 0, "magnetic_order": "antiferromagnetic"}, "notes_on_the_results": {"notes": ["The plasma frequency is 2.89 eV in the ab plane and 3.09 along c, with a root mean square of 2.96. On their own k-mesh, these sums have 1.14 states per eV and atom at the Fermi level.", "The resistivity times λ is 20.8 × 10⁻¹⁶ Ω m² in the ab plane and 17.2 along c, with a harmonic mean of 19.4.", "The remaining notes are on the crystal's structure and ground state.", "Only some starts reach its moments, and DFT often gives such a metal moments that the real one lacks, so this one's may not be real."]}, "run_times": {"this_property": ["r²SCAN single point with band energies, 5 runs (5 atoms, 648 k-points, spin-polarised): from 38 s (bands at 352 k-points) to 59 s (bands at 1,037 k-points) on 16 vCPUs (AMD EPYC), summing to 3.8 min.", "BoltzTraP2, band interpolation and Boltzmann transport, 3 runs (5 atoms, 12 bands): from 4 s (182 irreducible k-points) to 8 s (1,037 irreducible k-points) on 4 vCPUs (AMD EPYC), summing to 16 s.", "Together these used 61 vCPU-minutes."]}}